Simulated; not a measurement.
{"formula": "Ba2CuTeO6", "space_group": "C2/m", "property": "relaxed structure and ground state", "method": {"name": "optB86b-vdW", "program": "VASP 6.6.1", "in_general": "The crystal is relaxed with density functional theory in VASP, a plane-wave PAW code, using optB86b-vdW, a nonlocal van der Waals functional, with spin. DFT starts from a learned potential's guess (PET-MAD or PET-OMat) where that lies near the starting structure, and from the starting structure too where the guess goes far. A few collinear magnetic orders are tried wherever a moment survives, and the relaxation keeps the starting symmetry unless such an order lowers it. All this is at 0 K, for perfectly ordered crystals, without zero-point energy, spin–orbit coupling or a Hubbard U. VASP gives the energies, forces and stresses, and our own optimiser moves the atoms and the cell, with the stress corrected for the finite cutoff."}, "values": {"volume_Å3_per_atom": 14.33, "density_g_per_cm3": 6.51, "formation_energy_eV_per_atom": -1.958, "band_gap_eV": 0.57, "least_direct_gap_eV": 0.64, "magnetic_order": "antiferromagnetic", "net_spin_moment_μB_per_formula_unit": 0.0, "largest_atomic_spin_moment_μB": 0.52}, "structure": {"cell": {"a": 10.301, "b": 5.721, "c": 10.202, "beta": 107.58}, "sites": [["Ba", "4i", 0.1296, 0, 0.3815], ["Ba", "4i", 0.2864, 0, 0.8537], ["Cu", "4i", 0.4043, 0, 0.2147], ["Te", "2a", 0, 0, 0], ["Te", "2d", 0, 0.5, 0.5], ["O", "4i", 0.1742, 0, 0.1418], ["O", "4i", 0.361, 0, 0.5939], ["O", "8j", 0.0718, 0.2442, 0.9032], ["O", "8j", 0.1021, 0.2683, 0.6333]], "relaxed_in": "optB86b-vdW", "starting_structure": "a calculated one from the Open Quantum Materials Database", "before_relaxation": {"space_group": "C2/m", "cell": {"a": 10.242, "b": 5.714, "c": 10.159, "beta": 108.12}, "sites": [["Ba", "4i", 0.1287, 0, 0.3735], ["Ba", "4i", 0.2848, 0, 0.8555], ["Cu", "4i", 0.4066, 0, 0.2169], ["Te", "2a", 0, 0, 0], ["Te", "2d", 0, 0.5, 0.5], ["O", "4i", 0.1859, 0, 0.1251], ["O", "4i", 0.3626, 0, 0.5949], ["O", "8j", 0.0502, 0.2431, 0.8876], ["O", "8j", 0.1046, 0.2678, 0.6326]]}}, "notes_on_the_results": {"notes": ["Relaxed Ba₂CuTeO₆: space group C2/m, 20 atoms in the primitive cell, 14.33 Å³ per atom, 6.51 g/cm³", "Neighbours: Ba1 has 12 O at 2.62 to 3.32 Å [distorted BaO₁₂ anticuboctahedron]. Ba2 has 11 O at 2.79 to 3.18 Å [1 more O at 3.47 Å]. Cu has 6 O (5 at 1.96 to 2.26 and 1 at 2.61 Å) [CuO₆ octahedron, uneven bonds, angles 71 to 102°]. Te1 and Te2 have 6 O at 1.94 to 1.98 Å [TeO₆ octahedron, angles 85 to 95°]. O1 has 1 Te at 1.94 Å, 1 Cu at 2.26 Å (Te–O–Cu 153°) and 3 Ba (1 at 2.62 and 2 at 2.89 Å). O2 has 1 Te at 1.95 Å, 1 Cu at 2.61 Å and 4 Ba (1 at 2.69, 2 at 2.87 and 1 at 2.97 Å). O3 and O4 have 1 Cu at 1.96 to 2.06 Å, 1 Te at 1.96 to 1.98 Å (Cu–O–Te 87 to 166°) and 4 Ba at 2.79 to 3.32 Å. The shortest Cu–Te distance is 2.78 Å, Ba–Cu 3.42 Å, Ba–Te 3.52 Å and Ba–Ba 3.99 Å.", "DFT ends in this structure both from the starting structure and from a learned potential's guess.", "Formation energy: −1.958 eV per atom, from bcc Ba (space group Im-3m), fcc Cu (space group Fm-3m), trigonal Te (space group P3_121) and O₂ molecules.", "Magnetism: antiferromagnetic, with no net moment. Spins are opposed in all of the Cu–Cu pairs at 5.32 Å and in half at 5.39 Å. The spins form (110) layers 0.9 to 4.0 Å apart, two up and two down. The moments within atomic spheres, whose radii are about 0.4 of each atom's shortest bond and so grow with it, are Cu ±0.52, O3 ±0.03, O4 ±0.09 μB.", "This is the lowest state found from 13 collinear starts. On the structure relaxed from parallel spins, rougher runs with fewer k-points give the states these energies in meV per Cu, by the share of Cu–Cu pairs that are opposed: this order (2/3 at 5.36 Å and all at 5.51 Å), −15.3; 1/3 at 5.36 Å and all at 5.51 Å, −11.7; none at 5.36 Å and all at 5.51 Å, −8.1; 2/3 at 5.36 Å and none at 5.51 Å, −7.0; all at 5.36 Å and all at 5.51 Å, −6.2; parallel, 0. With each relaxed and with the full k-points, this state lies 28 meV per Cu below parallel spins. The list leaves out further states, from −3.6 up.", "Band gap (optB86b-vdW): 0.57 eV, indirect. The least direct gap is 0.64 eV. That is in the zone of the magnetic cell, which is twice as large as the crystal's primitive cell and folds its bands."]}, "run_times": {"this_calculation": ["VASP, optB86b-vdW single point, 21 runs: from 48 s (20 atoms, 32 k-points, light settings) to 16 min (40 atoms, 50 k-points, spin-polarised) on 32 vCPUs, summing to 1.7 h.", "The learned potential PET-OMat, finite-difference Hessian to precondition DFT's relaxation, 3 runs: from 13 s to 15 s (both of those: 20 atoms) on 4 vCPUs, summing to 41 s.", "VASP, optB86b-vdW relaxation, 3 runs (spin-polarised): from 8.2 min (20 atoms, 24 k-points, 3 steps) to 31 min (40 atoms, 16 k-points, 5 steps) on 32 vCPUs (AMD EPYC), summing to 53 min.", "VASP, optB86b-vdW single point with band energies (40 atoms, 50 k-points, bands at 207 k-points, spin-polarised): 1.9 h on 32 vCPUs (AMD EPYC).", "Together these used 142 vCPU-hours."]}}